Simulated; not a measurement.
{"formula": "BaEuCu2Sb2", "space_group": "P-3m1", "property": "electric field gradients and quadrupole couplings", "method": {"name": "r²SCAN+rVV10", "program": "dft", "known_error": "In our tests on 74 crystals, none a known magnet or with a U, 83 quadrupole couplings lay typically 10% from the measured ones, but small ones can be far off, and in four salts with nearly degenerate d orbitals Fe's Mössbauer splittings were mostly 1.6 to 3 times too large."}, "notes": ["The gradients are for atoms at rest. Vzz is the tensor's principal value of largest size. A coupling is the size of eQVzz/h, for the isotope's tabulated quadrupole moment Q (Stone, IAEA, INDC(NDS)-0833, 2021).", "Spin–orbit coupling is left out, which can move the gradients at and beside Eu and Sb. In our tests it moved some heavy elements' by next to nothing, and Bi's in Bi₂Se₃ by over half.", "We haven't compared a gradient at Eu with measurement, so the known error doesn't cover it.", "The gradients are those of the magnetic state, whose order, uneven filling of the orbitals or slight distortion can give a site a gradient or an asymmetry that the structure's symmetry forbids. Where it makes a site's atoms differ, the largest is given. An NQR line leaves out the hyperfine field of that order, which would split it.", "The remaining notes are on the crystal's structure and ground state.", "r²SCAN can make the volume of a compound of divalent Eu 5% too small."], "caution": "Some of these results are doubtful; see the notes after them.", "values": {"sites": {"Ba": {"Vzz_1e21_V_per_m2": -4.62, "asymmetry": 0.0, "isotope": "137Ba", "quadrupole_coupling_size_MHz": 26.4, "highest_NQR_line_MHz": 13.2}, "Eu": {"Vzz_1e21_V_per_m2": -0.54, "asymmetry": 0.0, "isotope": "151Eu", "quadrupole_coupling_size_MHz": 11.8, "highest_NQR_line_MHz": 3.53}, "Cu": {"Vzz_1e21_V_per_m2": 7.55, "asymmetry": 0.0, "Vzz_axis": "along c", "isotope": "63Cu", "quadrupole_coupling_size_MHz": 40.2, "highest_NQR_line_MHz": 20.1}, "Sb": {"Vzz_1e21_V_per_m2": -8.67, "asymmetry": 0.0, "isotope": "121Sb", "quadrupole_coupling_size_MHz": 114, "highest_NQR_line_MHz": 34.2}}}, "structure": {"cell": {"a": 4.511, "c": 8.964}, "sites": [["Ba", "1a", 0, 0, 0], ["Eu", "1b", 0, 0, 0.5], ["Cu", "2d", "1/3", "2/3", 0.2788], ["Sb", "2d", "1/3", "2/3", 0.7322]], "relaxed_in": "r²SCAN+rVV10", "starting_structure": "a calculated one from the Open Quantum Materials Database"}, "ground_state": {"method": "r²SCAN+rVV10", "program": "dft", "energy_above_hull_meV_per_atom": 0, "magnetic_order": "ferromagnetic", "kind_of_order_is_decided_in_this_method": false}, "notes_on_the_results": {"notes": ["By Löwdin's projections, Cu's d orbitals hold 9.79 electrons, and dxy + dx²−y² − (dxz + dyz)/2 − dz² is −0.03, with z along the axis of Vzz. These counts move charge from anions to cations, so they compare only between sites with like neighbours, and to about 0.03 electron. A positive imbalance makes Vzz more positive, but uneven p orbitals, which aren't counted, often outweigh it.", "At Ba, Eu and Sb, a coarser mesh of k-points may change the gradient by up to a quarter, or by 0.04 × 10²¹ V/m² where it is small.", "The remaining notes are on the crystal's structure and ground state.", "The magnetic order is undecided, since the lowest states are too close to rank with confidence.", "r²SCAN puts europium's filled 4f states too high, which often closes a gap, and then makes its magnetic order unreliable. In that functional the crystal's electrons nearly fill whole bands, so the real one may well be a semiconductor.", "Spin–orbit coupling takes the ground state's density of states at the Fermi level from 0.18 to 0.32 per eV per atom.", "r²SCAN+rVV10 can choose the wrong magnetic order in a metal."]}, "run_times": {"this_property": ["r²SCAN+rVV10 single point with electric field gradients, 2 runs (6 atoms, spin-polarised): 62 s (1,344 k-points) and 83 s (2,916 k-points) on 16 vCPUs (Intel Xeon).", "r²SCAN+rVV10 single point (6 atoms, 726 k-points, spin-polarised): 69 s on 16 vCPUs (Intel Xeon).", "Together these used 57 vCPU-minutes."]}}